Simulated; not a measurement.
{"formula": "C16H10F8I2O3S", "space_group": "P-1", "property": "relaxed structure and formation energy", "method": {"name": "r²SCAN+rVV10", "program": "dft", "known_error": "On molecular and organic crystals with hydrogen in our tests, none with a Hubbard U, it put 14 formation energies 0.1 eV per atom below their measured enthalpies, and made volumes 5% too small, on average. Its competing phases and elements may have used any of our builds. Put on one zero, their energies agreed within 0.13 meV per atom in nine of ten, but about one magnetic run in fifty ended in another state."}, "notes": ["The values with spin–orbit coupling rest on a further run, with no atom moved. All the others leave it out.", "The hull is built from a list of measured and predicted phases of these elements, in the same method. Most of those were relaxed by a learned potential and then loosely by DFT, which in a few left the potential's cell as it was.", "The formation energy leaves out zero-point energy, which matters with so much hydrogen.", "The cohesive energy is relative to free atoms, and not to free molecules.", "An organic compound can lie far above the hull and still keep, since its bonds change only over high barriers.", "The groups are judged by their atoms' distances, and leave out bonds to metals.", "A label such as C1 counts that element's sites, in the structure's order.", "The formation energy is relative to graphite, H₂ molecules, O₂ molecules, orthorhombic S₈, solid I₂ and F₂ molecules.", "Our list of phases has no other structure of this formula, so none was compared.", "In a crystal of molecules, the gap in r²SCAN+rVV10 was typically 35 to 45% narrower than by G₀W₀ in our tests."], "values": {"formation_energy_eV_per_atom": -0.526, "energy_above_hull_meV_per_atom": 338, "cohesive_energy_eV_per_atom": 4.73, "band_gap_eV": 3.33, "gap_is_direct": false, "least_direct_gap_eV": 3.43, "density_g_per_cm3": 2.42, "volume_Å3_per_atom": 11.81, "magnetic_order": "none", "formation_energy_with_spin_orbit_eV_per_atom": -0.525, "band_gap_with_spin_orbit_eV": 3.31, "least_direct_gap_with_spin_orbit_eV": 3.41, "covalent_groups_of_non_metals_per_formula_unit": {"C6HF4IO": 2, "C4H8OS": 1}, "dimensions_of_bonding": 0, "is_polar": false, "nearest_neighbours_Å": {"H–O": 1.0, "C–H": 1.09, "C–F": 1.33, "C–O": 1.34, "C–C": 1.38, "O–S": 1.54, "C–I": 2.07}, "neighbours": {"C1, C3, C5, C7, C12, C13, C15 and C16": "1 F at 1.33 to 1.34 Å and 2 C at 1.38 to 1.40 Å", "C2 and C14": "1 O at 1.34 Å and 2 C at 1.39 to 1.40 Å", "C4 and C9": "2 H at 1.09 Å (109° apart), 1 C at 1.52 to 1.53 Å and 1 S at 1.81 to 1.83 Å (C–C–S 108°)", "C6 and C10": "2 C at 1.38 to 1.39 Å (117° apart) and 1 I at 2.07 to 2.08 Å", "C8 and C11": "2 H at 1.09 Å (107 to 108° apart) and 2 C at 1.52 to 1.53 Å (C–C–C 105 to 106°)", "H1, H3, H4, H5, H7, H8, H9 and H10": "1 C at 1.09 Å", "H2 and H6": "1 O at 1.00 to 1.01 Å, facing 1 O at 1.61 to 1.74 Å (O–H···O 156 to 170°)", "O1 and O3": "1 H at 1.00 to 1.01 Å and 1 C at 1.34 Å", "O2": "1 S at 1.54 Å", "S": "1 O at 1.54 Å and 2 C at 1.81 and 1.83 Å", "I1 and I2": "1 C at 2.07 to 2.08 Å", "F1, F2, F3, F4, F5, F6, F7 and F8": "1 C at 1.33 to 1.34 Å"}, "lowest_mixture_of_other_formulas": [{"formula": "C", "share_of_atoms": 0.375}, {"formula": "(H3O)(HF)3F", "space_group": "P-1", "share_of_atoms": 0.275, "formation_energy_eV_per_atom": -1.541, "structure_is_from": "the Materials Project"}, {"formula": "HF", "space_group": "Cmc2_1", "share_of_atoms": 0.2, "formation_energy_eV_per_atom": -1.678, "structure_is_from": "our own calculations"}, {"formula": "CO2", "space_group": "Pa-3", "share_of_atoms": 0.075, "formation_energy_eV_per_atom": -1.384, "structure_is_from": "the Materials Project"}, {"formula": "I2", "share_of_atoms": 0.05}, {"formula": "S", "share_of_atoms": 0.025}], "energy_above_that_mixture_meV_per_atom": 338}, "structure": {"cell": {"a": 9.003, "b": 9.183, "c": 12.235, "alpha": 76.8, "beta": 74.63, "gamma": 80.9}, "sites": [["C", "2i", -0.0019, 0.2229, 0.2332], ["C", "2i", 0.0392, 0.1343, 0.149], ["C", "2i", 0.0635, 0.1892, 0.3275], ["C", "2i", 0.1083, 0.3487, 0.6669], ["C", "2i", 0.1442, 0.0072, 0.1667], ["C", "2i", 0.1688, 0.0633, 0.3444], ["C", "2i", 0.2068, 0.9723, 0.2625], ["C", "2i", 0.2469, 0.4125, 0.5762], ["C", "2i", 0.3588, 0.3369, 0.7427], ["C", "2i", 0.3621, 0.3806, 0.1288], ["C", "2i", 0.3913, 0.3319, 0.6153], ["C", "2i", 0.4092, 0.395, 0.2248], ["C", "2i", 0.4178, 0.2508, 0.0853], ["C", "2i", 0.4255, 0.8412, 0.775], ["C", "2i", 0.4809, 0.8587, 0.8669], ["C", "2i", 0.4859, 0.7124, 0.7289], ["H", "2i", 0.0011, 0.4238, 0.6738], ["H", "2i", 0.0416, 0.1292, -0.0092], ["H", "2i", 0.0872, 0.2399, 0.6548], ["H", "2i", 0.2411, 0.5335, 0.5717], ["H", "2i", 0.2452, 0.3953, 0.4911], ["H", "2i", 0.266, 0.0137, 0.7808], ["H", "2i", 0.3647, 0.4492, 0.7561], ["H", "2i", 0.4105, 0.2153, 0.6035], ["H", "2i", 0.4292, 0.2557, 0.7928], ["H", "2i", 0.4959, 0.385, 0.5673], ["O", "2i", 0.0242, 0.8285, 0.9421], ["O", "2i", 0.1515, 0.1336, 0.8503], ["O", "2i", 0.3238, 0.942, 0.7286], ["S", "2i", 0.1582, 0.304, 0.8075], ["I", "2i", 0.2197, 0.5468, 0.0487], ["I", "2i", 0.2601, 0.0081, 0.4895], ["F", "2i", 0.0215, 0.2813, 0.4036], ["F", "2i", 0.107, 0.657, 0.7775], ["F", "2i", 0.185, 0.9183, 0.0888], ["F", "2i", 0.3057, 0.848, 0.2745], ["F", "2i", 0.355, 0.5151, 0.274], ["F", "2i", 0.3739, 0.2285, 0.9948], ["F", "2i", 0.4415, 0.6927, 0.6374], ["F", "2i", 0.4359, 0.9851, 0.9084]], "relaxed_in": "r²SCAN+rVV10", "before_relaxation": {"source": "a measured one from the Crystallography Open Database", "space_group": "P-1", "cell": {"a": 9.168, "b": 9.462, "c": 12.32, "alpha": 75.18, "beta": 74.08, "gamma": 79.2}, "sites": [["C", "2i", 0.0046, 0.2175, 0.2293], ["C", "2i", 0.0434, 0.1286, 0.1482], ["C", "2i", 0.0677, 0.1834, 0.3233], ["C", "2i", 0.1032, 0.351, 0.6624], ["C", "2i", 0.145, 0.0018, 0.1697], ["C", "2i", 0.1699, 0.0571, 0.3444], ["C", "2i", 0.2063, 0.9669, 0.265], ["C", "2i", 0.2386, 0.4102, 0.5682], ["C", "2i", 0.3523, 0.3376, 0.7329], ["C", "2i", 0.3652, 0.3796, 0.1225], ["C", "2i", 0.3812, 0.3294, 0.6071], ["C", "2i", 0.4148, 0.3923, 0.2154], ["C", "2i", 0.4189, 0.2511, 0.0816], ["C", "2i", 0.4254, 0.8433, 0.7792], ["C", "2i", 0.481, 0.858, 0.8696], ["C", "2i", 0.4824, 0.7156, 0.7366], ["H", "2i", 0.0119, 0.426, 0.6641], ["H", "2i", 0.027, 0.138, 0.003], ["H", "2i", 0.0787, 0.2615, 0.6469], ["H", "2i", 0.2338, 0.5178, 0.5598], ["H", "2i", 0.2381, 0.3909, 0.4931], ["H", "2i", 0.279, 0.009, 0.767], ["H", "2i", 0.3694, 0.4355, 0.7383], ["H", "2i", 0.398, 0.2256, 0.5995], ["H", "2i", 0.4226, 0.2614, 0.7716], ["H", "2i", 0.4722, 0.3774, 0.56], ["O", "2i", 0.0198, 0.8327, 0.9434], ["O", "2i", 0.1533, 0.1408, 0.845], ["O", "2i", 0.3256, 0.9446, 0.7304], ["S", "2i", 0.1567, 0.3069, 0.8006], ["I", "2i", 0.2217, 0.5459, 0.0431], ["I", "2i", 0.2591, 0.0034, 0.49], ["F", "2i", 0.0269, 0.276, 0.3971], ["F", "2i", 0.0972, 0.6609, 0.7855], ["F", "2i", 0.1847, 0.9121, 0.0947], ["F", "2i", 0.3026, 0.842, 0.2812], ["F", "2i", 0.3649, 0.5122, 0.2621], ["F", "2i", 0.3734, 0.2306, 0.9925], ["F", "2i", 0.435, 0.6968, 0.6473], ["F", "2i", 0.4365, 0.983, 0.9092]]}}, "measured": ["Measured at 110 K: a = 9.168 Å, b = 9.462 Å, c = 12.320 Å, α = 75.18°, β = 74.08° and γ = 79.20° (Takemura et al., CrystEngComm, 2014; COD 7215747). The relaxed volume is 4.2% smaller. In the measured cell, the relaxed fractional coordinates put every atom but H within 0.17 Å of its measured place, and every H within 0.29 Å. A measured place of H is often rough, above all where it was found with X-rays, which hardly see H and put it too near the atom that it is bonded to."], "notes_on_the_results": {"notes": ["DFT reaches this structure both by itself and after a learned potential has taken the relaxation's first steps. No distortion of lower symmetry was looked for, except any that an order of spins or orbitals brings, so the crystal may be unstable against one.", "The strongest bonds, judged by their lengths, form separate C₄H₈OS and C₆HOIF₄ groups, and the shortest contact between those is H–O at 1.61 Å. Between atoms other than H it is F–F at 2.61 Å.", "No moments survive from a start with parallel spins.", "The band gap is indirect, from the zone-boundary point k = (0.5, 0, 0.5) to Γ. The least direct gap lies at Γ. Here k is in the reciprocal axes of the conventional cell."]}, "run_times": {"relaxation_and_ground_state": ["The learned potential PET-MAD, first guess at the structure, which DFT may not use (80 atoms): 60 s on 4 vCPUs (AMD EPYC).", "r²SCAN+rVV10 single point, 3 runs (80 atoms, 12 k-points): from 15 s to 33 s (spin-polarised) on 16 vCPUs (Intel Xeon), summing to 79 s.", "r²SCAN+rVV10 relaxation, 4 runs (80 atoms): from 23 s (12 k-points, 2 steps) to 90 s (12 k-points, 13 steps) on 16 vCPUs (Intel Xeon), summing to 3.7 min.", "r²SCAN+rVV10 single point with band energies, 3 runs (80 atoms, 12 k-points): from 13 s (bands at 15 k-points) to 2.3 min (bands at 83 k-points) on 16 vCPUs, summing to 3.4 min.", "r²SCAN+rVV10+SOC single point with band energies (80 atoms, 12 k-points, bands at 12 k-points): 79 s on 16 vCPUs (Intel Xeon).", "Together these used 2.7 vCPU-hours."]}}